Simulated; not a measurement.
{"step": "Ru(chd)(CO)3* → Ru(chd)(CO)2* + CO*", "covered_by": "chd*, 2 in the cell, or 1.3 a nm²", "abbreviations": {"chd": "1,3-cyclohexadiene, C6H8"}, "face": "Ru(0001)", "about": "Part of a network of reactions for the thermal atomic layer deposition of Ru on itself. The slab was cut from the crystal at rev-vdW-DF2's lattice (a = 2.711, c = 4.276 Å), and is 6.4 Å thick, with its lowest 50% of atoms held. In rev-vdW-DF2's tests of this slab with Cl, CO and an adatom, a finer k-mesh than the energies' moved an energy of adsorption by up to 0.01 eV (0.5%), a wider cell (where the site was the same) by 0.01 eV (0.6%), and more held layers by 0.07 eV (3.3%), where the percentages are of those energies' mean size.", "method": "Plane-wave PAW DFT in our DFT code. rev-vdW-DF2 made the structures and vibrations, from starts that learned potentials proposed, and r²SCAN+rVV10, optB88-vdW and RPBE are single points on those structures. optB88-vdW is close kin to rev-vdW-DF2, so their agreement shows little. RPBE has no dispersion, so it binds large fragments too weakly, to the slab and to each other. A star marks what is adsorbed. Energies are electronic, with no zero-point energy unless they say so. PET-MAD ran with D3 dispersion. The slab is Ru100, with its lowest 50 atoms held, in a cell of 1.59 nm² by 25 Å, with a dipole correction. Its k-mesh is 2×2 shifted for structures and 3×3 shifted for energies, which are extrapolated from a Gaussian smearing of 0.2 eV. Each energy had a search for lower electronic states. rev-vdW-DF2's also tested for a magnet, and the other methods have spin only where it found one. In a bond or a structure the slab's atoms are marked (s) and the layer's (l), and z is from the slab's highest atom under the layer alone. Atoms count as bonded within 1.22 times the sum of their covalent radii plus 0.1 Å, and hollows of different stacking aren't told apart. Wavenumbers are with the slab held still, so by the reduced mass the stretch of a bond to one of its atoms is too low, by up to about half where that atom is much the lighter. The layer is held still too, so the stretch of a heavy atom's bond to one of its light atoms can be several times too low. The layer's copies are spectators, and whatever the equation names is added to them. Every structure has that same count, which stay whole on the slab but are arranged anew, and its energy is taken against the layer alone, as its own search arranged it, which needn't be the lowest way. What is added can squeeze the spectators into the rest of a small cell, which can cost more than on a wide face at this coverage. Only a metal atom that is added, bare or in a complex, may bond to spectators, and not if one of its ligands is their like. Any other bond to one counts as another species, and so as another step. Whether such a layer would form, or last at a process's temperature, isn't tested here. Each reactant and product is at its lowest found, in a cell of its own with the whole layer. But Ru(chd)(CO)3* was sought by landing the free molecule, so a lower form may lie behind a barrier. A path may pass through such a form, and the values still count from the given one.", "the_layer_alone_in_rev-vdW-DF2": {"copies_by_their_bonds": {"C to 1 Ru (×3); C to 2 Ru; H to 1 Ru": 2}}, "search": "The learned potential PET-MAD began 18 scans and 40 guesses with the bonds half made, tried tops in 80 further arrangements of the spectators, and refined the lowest. DFT tried 4 of its lowest paths, and a lower one may exist. Moves between sites, of the spectators too, are taken to be faster than the step.", "known_errors": ["Against 15 barriers of small molecules on Ru, Rh, Ir and NiAl, derived from measurements (three are those of functionals that match molecular beams, one of them RPBE), the mean absolute error was 0.41 eV (46% of the mean size) in rev-vdW-DF2, 0.50 (55%) in r²SCAN+rVV10, 0.35 (39%) in optB88-vdW and 0.16 (18%) in RPBE. On average rev-vdW-DF2 put the 7 from the gas 0.56 eV (77%) too low, the 5 splittings on the surface 0.29 eV (31%) too low and the 3 recombinations 0.28 eV (22%) too high. In rev-vdW-DF2, 29 differences between them of over 0.2 eV (0.87 on average) were 58% off, and 86% had the right sign. So rev-vdW-DF2 missed our pass mark (0.2 eV and 25%, with differences under 50% off and 85% right in sign). RPBE met it. Trends between faces are barely tested. No measured case had a halogen, a precursor or a large ligand, or was on Mo or a silicide.", "In all 26 whole reactions that were checked against tabulated enthalpies (of metal halides, carbonyls and RuO₄), all four methods put the way from the gaseous precursor to the film too far uphill, by a mean 1.6 to 1.9 eV a molecule (47% to 57% of the mean size). Their spread doesn't show this error, and how it's shared among the steps is unknown.", "That check is of clean faces. Among spectators only two values were checked, water's binding among O on Ru and CO's barrier to burning among O on Rh (with 0.44 of a layer, against the measured 0.5), and the mean absolute error was 0.18 eV (20% of the mean size) in rev-vdW-DF2, 0.33 (37%) in r²SCAN+rVV10, 0.18 (21%) in optB88-vdW and 0.27 (30%) in RPBE. These are too few for a pass.", "A lower arrangement may exist. A fragment that is no step's reactant has seldom had such a start.", "Of 161 random states and tops on covered faces, a search twice as long from another seed found one lower by over 0.1 eV for 29 (18%), by 1.12 eV at most, and only a higher one for 25. It found one for 1 of the 2 that had none.", "In 14 random cases with no spin in the narrower cells, VASP's r²SCAN+rVV10 gave the saddles' heights over their two ends within 0.008 eV of this program's on average (1.0% of their mean size), and 0.04 eV at worst."], "outcome": "The top is a saddle that was converged on DFT's forces, with a negative curvature along its mode. DFT relaxations from its two sides gave the structures before and after it. Those could stop at 0.05 eV/Å, so either may be a shelf and no true minimum.", "top_above_the_reactants_eV": {"covered": {"r²SCAN+rVV10": 0.56, "optB88-vdW": 0.23, "RPBE": 0.22}, "clean": {"rev-vdW-DF2": 0.2, "r²SCAN+rVV10": 0.23, "optB88-vdW": 0.11, "RPBE": 0.14}}, "top_above_the_free_molecule_eV": {"covered": {"r²SCAN+rVV10": -3.79, "optB88-vdW": -3.22, "RPBE": -0.63, "signs": "agree"}, "clean": {"rev-vdW-DF2": -3.53, "r²SCAN+rVV10": -4.16, "optB88-vdW": -3.34, "RPBE": -1.05}}, "rise_of_the_top_from_the_clean_face_eV": {"r²SCAN+rVV10": 0.37, "optB88-vdW": 0.12, "RPBE": 0.43, "signs": "agree"}, "entrance": "PET-MAD pressed the molecule through the layer onto the slab and lifted it off in several ways, and DFT relaxed only the highest point of the lowest one or two, with the height of its centre held and springs that keep its bonds from stretching far, which can raise it. A point whose layer then moved by over 0.8 Å is passed over, so the easiest way in may be lower. It lay 5.8 Å from the slab, and at -0.16 eV against the free molecule in rev-vdW-DF2. So no clear barrier over the gas was seen, but the potential may hide one further in. The layer moved by up to 0.4 Å in that relaxation, so a point further in may lie higher.", "rates": {"about": "By transition-state theory, at kT/h over the highest in free energy of the top and the two sides, with no tunnelling, diffusion or count of equivalent paths. Where two fragments meet, a constant is per site, and is to be multiplied by both coverages. The adsorbate's atoms vibrate harmonically on a rigid slab, with imaginary modes and those under 50 cm⁻¹ raised to that, which understates the entropy of what is loosely bound. They leave out the layer's own vibrations and the entropy of its arrangements. The products apart have no energy here, so no rise to them is counted.", "°C": [200, 300, 400], "forward": {"rev-vdW-DF2_zero_point_change_to_the_top_eV": -0.04, "rev-vdW-DF2_prefactor_over_the_top_at_300_°C_per_s": "3.2e+13", "log10_rate_constant_per_s": {"rev-vdW-DF2": [10.0, 10.7, 11.2], "r²SCAN+rVV10": [7.9, 8.9, 9.7], "optB88-vdW": [11.4, 11.8, 12.1], "RPBE": [11.5, 11.9, 12.2], "range": [3.6, 3.0, 2.5], "range_without_RPBE": [3.5, 2.9, 2.4]}}, "from_the_gas": {"about": "Of an ideal gas that is trapped at every collision, and then either leaves or takes this step, on 15 sites a nm². It assumes a free way to where the path begins, which may be a ready hole in the layer, so the real chance may be orders of magnitude lower.", "collisions_per_site_and_s_at_10_Pa": [5000.0, 4500.0, 4200.0], "log10_chance_per_collision_if_the_way_in_is_free": {"rev-vdW-DF2": [0.0, 0.0, 0.0], "r²SCAN+rVV10": [0.0, 0.0, 0.0], "optB88-vdW": [0.0, 0.0, 0.0], "RPBE": [-0.6, -1.6, -2.4], "range": [0.6, 1.6, 2.4], "range_without_RPBE": [0.0, 0.0, 0.0]}}}, "in_rev-vdW-DF2": {"apart": {"Ru(chd)(CO)3*": "Ru to 3 Ru; C to 3 Ru (×3); O to 1 Ru (×3)"}, "along_the_path": {"before": {"eV_against_the_top_on_the_structures_mesh": -0.26, "parting_Ru1–C16_Å": 2.15, "bonded": "Ru to 3 Ru; C to 3 Ru (×3); O to 1 Ru (×3)"}, "top": {"eV_against_the_top_on_the_structures_mesh": 0.0, "parting_Ru1–C16_Å": 2.9, "bonded": "Ru to 3 Ru; C to 3 Ru (×3); O to 1 Ru (×2)"}, "after": {"eV_against_the_top_on_the_structures_mesh": -0.44, "parting_Ru1–C16_Å": 3.45, "bonded": "Ru to 3 Ru; C to 3 Ru (×3); O to 1 Ru (×2)"}}, "at_the_top": {"bonds_to_the_slab_Å": {"Ru1–Ru(s)": [2.73, 2.79, 2.84], "C16–Ru(s)": [2.04, 2.1, 2.25], "C18–Ru(s)": [2.16, 2.22, 2.25], "O19–Ru(s)": [2.15], "C20–Ru(s)": [2.17, 2.18, 2.28], "O21–Ru(s)": [2.12]}, "own_bonds_Å": {"Ru1–C2": 2.17, "Ru1–C4": 2.17, "C2–C4": 1.44, "Ru1–C6": 2.26, "C4–C6": 1.42, "C6–C8": 1.51, "C8–C11": 1.54, "Ru1–C14": 2.29, "C2–C14": 1.42, "C11–C14": 1.51, "C16–O17": 1.2, "Ru1–C18": 2.01, "C18–O19": 1.26, "Ru1–C20": 1.92, "C20–O21": 1.27}, "bader_charge_e": -1.46, "bader_charges_e": {"Ru1": 0.62, "C2": -0.1, "C4": -0.09, "C6": -0.09, "C8": 0.06, "C11": 0.06, "C14": -0.1, "C16": 0.56, "O17": -1.09, "C18": 0.33, "O19": -1.08, "C20": 0.34, "O21": -1.08}, "work_function_eV": {"the_layer_alone": 4.05, "with_it": 4.13}, "wavenumbers_cm-1": "59i 43 56 63 83 119 127 139 151 175 197 224 242 270 281 310 328 333 348 370 398 413 431 460 479 526 540 602 614 762 802 822 843 877 896 927 968 994 1003 1055 1111 1128 1165 1217 1254 1305 1324 1339 1361 1393 1411 1415 1444 1461 1648 2888 2904 2984 3019 3047 3056 3084 3096", "to_the_nearest_spectators_Å": ["O21–H(l) 2.21", "O19–H(l) 2.58"], "structure_Å": "Ru1 0.00 0.00 2.31; C2 0.82 1.12 3.97; H3 1.12 2.14 3.75; C4 -0.55 0.80 4.25; H5 -1.31 1.58 4.27; C6 -0.85 -0.58 4.32; H7 -1.90 -0.87 4.32; C8 0.10 -1.57 4.97; H9 -0.17 -1.64 6.04; H10 -0.07 -2.56 4.54; C11 1.57 -1.15 4.80; H12 2.17 -2.00 4.46; H13 1.99 -0.82 5.77; C14 1.70 0.01 3.84; H15 2.70 0.21 3.44; C16 1.04 -2.55 1.41; O17 1.20 -2.90 2.54; C18 -1.62 -0.91 1.53; O19 -2.66 -1.45 2.00; C20 -0.25 1.72 1.49; O21 -0.31 2.90 1.95; Ru(s) -0.20 -1.65 0.07; Ru(s) -1.58 0.76 0.07; Ru(s) 1.16 0.78 -0.04; Ru(s) 1.16 -4.00 -0.10; Ru(s) 2.49 -1.60 -0.03; Ru(s) -2.98 -1.60 -0.12; Ru(s) -0.24 3.16 -0.15; H(l) 0.12 5.02 2.39; H(l) -3.78 0.82 2.48"}}, "run_times": ["a search for a fragment's layers with the learned potential PET-MAD (226 atoms): 4,389 s on 16 vCPUs (AMD EPYC).", "anneals by molecular dynamics, and relaxations with a learned potential, and not DFT (128 atoms): 90 s on one shared H100.", "relaxations with a learned potential, and not DFT (128 atoms): 2 s on one shared H100.", "rev-vdW-DF2 relaxation of a slab in our DFT code, 5 runs (128 atoms): 242 to 510 s each on 16 vCPUs (AMD EPYC).", "rev-vdW-DF2 single point on a slab in our DFT code, with a search for lower electronic states, 3 runs (128 to 149 atoms): 69 to 1,293 s each on 16 vCPUs (AMD EPYC, Intel Xeon).", "a search for a fragment's poses with the learned potential PET-MAD (121 atoms): 662 s on 16 vCPUs (AMD EPYC).", "a search for a step's saddles with the learned potential PET-MAD, 3 runs (121 to 149 atoms): 1,128 to 3,243 s each on 16 vCPUs (AMD EPYC, Intel Xeon).", "a search for a fragment's poses among spectators with the learned potential PET-MAD (149 atoms): 1,655 s on 16 vCPUs (AMD EPYC).", "rev-vdW-DF2 search for a saddle and its ends in our DFT code, with the learned potential PET-MAD choosing the steps (149 atoms): 4,304 s on 16 vCPUs (AMD EPYC).", "r²SCAN+rVV10 single point on a slab in our DFT code, with a search for lower electronic states, 2 runs (128 to 149 atoms): 523 to 1,080 s each on 16 vCPUs (AMD EPYC, Intel Xeon).", "optB88-vdW single point on a slab in our DFT code, with a search for lower electronic states, 2 runs (128 to 149 atoms): 99 to 112 s each on 16 vCPUs (AMD EPYC).", "RPBE single point on a slab in our DFT code, with a search for lower electronic states, 2 runs (128 to 149 atoms): 80 to 381 s each on 16 vCPUs (AMD EPYC, Intel Xeon).", "rev-vdW-DF2 force constants of an adsorbate by finite differences in our DFT code, 4 runs (149 atoms): 1,137 to 2,110 s each on 16 vCPUs (AMD EPYC, Intel Xeon)."]}